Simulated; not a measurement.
{"formula": "CuSe2Br6", "space_group": "P-1", "property": "refractive index and optical absorption", "method": {"name": "r²SCAN+rVV10 by independent particles, moved to HSE06's gap, without excitons, local fields, phonons or spin–orbit coupling", "program": "dft", "known_error": "We have no test on magnets, and in our tests on 54 other crystals with direct gaps over 1.2 eV, it missed the refractive index measured below the gap by 3% on average."}, "notes": ["The onsets share the error of HSE06's gap. In our tests on 44 magnetic insulators of 3d metals, HSE06 missed the measured gap, mostly an edge of absorption, by 0.7 eV on average, and was usually too wide.", "The remaining notes are on the crystal's structure and ground state.", "r²SCAN binds monovalent Cu in halides too weakly against divalent Cu and the metal, by 0.3 to 0.5 eV for each Cu atom in our tests against measurement. So it makes the real CuCl, CuBr and CuI unstable, and halides with less Cu too stable.", "A non-collinear magnetic order, of which none was calculated, may be lower.", "Without a U, the gap in r²SCAN+rVV10 of a compound with moments on an open d shell can be several times too narrow.", "r²SCAN+rVV10 can choose the wrong magnetic order, or give one to a crystal that really has none."], "caution": "Some of these results are doubtful; see the notes after them.", "structure": {"cell": {"a": 4.057, "b": 7.677, "c": 8.883, "alpha": 103.8, "beta": 101.64, "gamma": 90.94}, "sites": [["Cu", "1a", 0, 0, 0], ["Se", "2i", 0.3345, 0.2269, 0.2238], ["Br", "2i", 0.075, 0.4934, 0.2063], ["Br", "2i", 0.2315, 0.1926, 0.4645], ["Br", "2i", 0.3342, 0.1462, 0.8652]], "relaxed_in": "r²SCAN+rVV10", "starting_structure": "a calculated one, made by putting other elements into a structure from the Materials Project or the Crystallography Open Database and relaxing it with the learned potential PET-OMat"}, "values": {"refractive_index_at_long_wavelengths": 2.48, "electronic_permittivity": 6.2, "refractive_index_at_589_nm": 2.9, "refractive_index_at_589_nm_by_polarisation": {"at 22° from a": 2.07, "at 32° from b": 2.7, "at 42° from c": 3.88}, "birefringence_at_long_wavelengths": 0.56, "birefringence_at_589_nm": 1.809, "abbe_number": null, "onset_of_direct_absorption_at_1_per_μm_eV": 1.55, "onset_above_band_gap_eV": 0.12, "onset_of_direct_absorption_at_10_per_μm_eV": 1.57, "direct_absorption_at_589_nm_per_μm": 11, "efficiency_of_an_ideal_solar_cell_0.5_μm_thick_by_direct_absorption_percent": 23.8}, "ground_state": {"method": "r²SCAN+rVV10", "program": "dft", "energy_above_hull_meV_per_atom": 24, "magnetic_order": "antiferromagnetic"}, "notes_on_the_results": {"notes": ["Every transition is moved up by 0.93 eV, which makes the least direct gap 1.55 eV, as in HSE06. The band gap in HSE06 is 1.43 eV, and without phonons nothing is absorbed between the two.", "The transition across r²SCAN+rVV10's least direct gap is weak: its Kane energy 2|p|²/m is 0.17 eV, as a mean over polarisations. The first transition at that point whose mean Kane energy is 1 eV or more lies 2.63 eV higher. But absorption is strong just above that gap, so the transition across the least direct gap doesn't describe the edge.", "Up to 9 eV, the mean ε₂, smoothed by 0.1 eV, has 5 peaks, of which the lowest in energy and the most prominent are 5.1 at 1.6 eV, 3.7 at 2.2 eV, 7.1 at 4.2 eV and 5.3 at 8.7 eV.", "Light of 589 nm lies above the direct gap, so the index there is the real part of a complex one, which we haven't tested and which can change fast with the wavelength. The mean index doesn't rise from 656 nm to 486, where it is 2.38 and 2.09, so it has no Abbe number.", "The mean indices, the absorption, its onsets and the efficiency are from n and k averaged over the three principal polarisations, whose permittivities are the eigenvalues of the complex tensor. The electronic permittivity is the mean of those eigenvalues in the static limit, and so needn't be the mean index squared. At 589 nm the three polarisations have indices of 2.16, 2.70 and 3.86, and coefficients 4πk/λ of 2.0, 0.59 and 31 per μm. The principal polarisations aren't all linear here, so their indices differ from those of linear ones, which give the birefringence. Where the polarisations differ much, a real film or powder can be far from their mean, depending on its grains' size and orientation.", "Sunlight (AM1.5G) offers 31.6 mA/cm² above the band gap of 1.43 eV, of which a film 500 nm thick on a mirror, with no reflection at its front, absorbs 22.9 by direct transitions. With only the radiative loss of a perfect absorber with that gap, a film's efficiency would be 23.8%. That is as uncertain as the absorption near the edge.", "The shift exceeds the gap that it corrects, so the strength of the absorption near the edge is uncertain. Where that absorption is strong, the index is uncertain too, even at long wavelengths. In a magnet one shift for all transitions is crude, and those within an ion's own shell, which colour many such crystals, are missing. Local fields, which are strong in a molecule or a molecular ion, would lower the index most along its bonds, and can halve the birefringence.", "The remaining notes are on the crystal's structure and ground state.", "The crystal's relaxation moved far from the starting structure."]}, "run_times": {"this_property": ["HSE06 single point with band energies (18 atoms, 18 k-points, bands at 9 k-points, spin-polarised): 52 s on 32 vCPUs (Intel Xeon).", "r²SCAN+rVV10 single point with independent-particle optics (18 atoms, 96 k-points, 48-point k-mesh for the optics, 186 bands, k·p interpolation between the k-points, spin-polarised): 93 s on 16 vCPUs (Intel Xeon).", "r²SCAN+rVV10 single point with independent-particle optics (18 atoms, 96 k-points, 1 k-point for the optics, 29 empty bands, spin-polarised): 99 s on 16 vCPUs (Intel Xeon).", "Together these used 79 vCPU-minutes."]}}